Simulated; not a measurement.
{"formula": "ScNiRh2", "space_group": "P4/mmm", "property": "electric field gradients and quadrupole couplings", "method": {"name": "r²SCAN", "program": "our DFT code", "known_error": "In our tests on 74 crystals, none a known magnet or with a U, 83 quadrupole couplings lay typically 10% from the measured ones, but small ones can be far off, and in four salts with nearly degenerate d orbitals Fe's Mössbauer splittings were mostly 1.6 to 3 times too large."}, "notes": ["The gradients are for atoms at rest. Vzz is the tensor's principal value of largest size. A coupling is the size of eQVzz/h, for the isotope's tabulated quadrupole moment Q (Stone, IAEA, INDC(NDS)-0833, 2021).", "The gradient at Ni is less sure than the known error says. In our repeats of gradients over 0.3 × 10²¹ V/m² that passed our other checks, our DFT code's and VASP's sizes differed by over a quarter at 17 of 48 sites of Ni and 12 of 44 of Ir, against 4% of all others.", "The gradients are those of the magnetic state, whose order, uneven filling of the orbitals or slight distortion can give a site a gradient or an asymmetry that the structure's symmetry forbids. Where it makes a site's atoms differ, the largest is given. An NQR line leaves out the hyperfine field of that order, which would split it."], "caution": "Some of these results are doubtful; see the notes after them.", "structure": {"cell": {"a": 3.916, "c": 3.662}, "sites": [["Sc", "1a", 0, 0, 0], ["Ni", "1c", 0.5, 0.5, 0], ["Rh", "2e", 0, 0.5, 0.5]], "relaxed_in": "r²SCAN", "starting_structure": "a calculated one from the Alexandria database"}, "values": {"sites": {"Sc": {"Vzz_1e21_V_per_m2": -0.27, "asymmetry": 0.0, "Vzz_axis": "along c", "isotope": "45Sc", "quadrupole_coupling_size_MHz": 1.44, "highest_NQR_line_MHz": 0.309}, "Ni": {"Vzz_1e21_V_per_m2": 0.17, "asymmetry": 0.0, "isotope": "61Ni", "quadrupole_coupling_size_MHz": 0.658, "highest_NQR_line_MHz": 0.329}, "Rh": {"Vzz_1e21_V_per_m2": -6.39, "asymmetry": 0.15}}}, "ground_state": {"method": "r²SCAN", "program": "our DFT code", "energy_above_hull_meV_per_atom": 38, "magnetic_order": "antiferromagnetic", "kind_of_order_is_decided_in_this_method": false}, "notes_on_the_results": {"notes": ["At Ni and Rh, a coarser mesh of k-points may change the gradient by up to a quarter, or by 0.04 × 10²¹ V/m² where it is small.", "The remaining notes are on the crystal's structure and ground state.", "The magnetic order is undecided, since the lowest states are too close to rank with confidence. DFT often gives a metal weak moments that the real one lacks, so this one's may not be real."]}, "run_times": {"this_property": ["Our DFT code, r²SCAN single point with electric field gradients, 2 runs (8 atoms, spin-polarised): 21 s (1,536 k-points) and 38 s (3,584 k-points) on 16 vCPUs (AMD EPYC)."]}}